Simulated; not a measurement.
{"formula": "AlP", "crystal": "AlP", "space_group": "F-43m", "property": "how much a point defect lowers the lattice thermal conductivity", "of": {"defect": "H on P's site", "site": "4c (0.25, 0.25, 0.25)", "charge": 2, "unpaired_electrons": 0, "guest's_distance_from_that_site_in_r²SCAN_Å": 0.85, "masses_amu": {"H": 1.0, "P": 31.0}, "1e20_per_cm3_as_percent_of_the_atoms": 0.2}, "series": ["Defects on P's site in AlP, at a charge of +2, as scatterers of heat", "H on P's site in AlP, at each charge, as a scatterer of heat", "H on P's site in different crystals, at a charge of +2, as a scatterer of heat"], "method": {"programs": "VASP 6.6.1 for the forces, phono3py 4.13 for three-phonon scattering and the Boltzmann equation, FourPhonon 1.3 for four-phonon scattering, and our own scripts for the sum over the three lowest branches, isotope scattering (by Tamura's formula), relaxations, force constants and T-matrix", "steps": ["The defect's spin and starting structure were taken from a separate search of ours in VASP, among several structures. By that search's energies in r²SCAN, set against HSE06's band edges, this is its stable charge for Fermi levels from 0 to 1.23 eV above the valence-band top, in a gap of 2.28 eV.", "It was relaxed in r²SCAN in supercells of 64 and 216 sites, and from r²SCAN's structure in HSE06 and in PBEsol in 64, each at that method's own lattice constants, in a uniform background charge. Since one k-point can distort a defect in the small supercell, r²SCAN relaxed it there with 4 symmetric ones, and the force that one alone then leaves was taken out of the other two methods' relaxations. Its distances and stretching constants are given for the large supercell in r²SCAN, and for the small one in the other two.", "In each of those, force constants were calculated for the guest and its first neighbours, and for any far-moved or spin-bearing atoms and their neighbours, by moves of ±0.02 Å, with symmetry used for equivalent atoms. In r²SCAN's small supercell that was done for the nearest 19 atoms, out to about the second neighbours, and every method takes the outer ones' part from there. HSE06 and PBEsol take the change from the small supercell to the large one from r²SCAN. Further out, to about 11 Å, the change in the force constants comes from the defect's strain and the pure crystal's third-order constants.", "Each phonon's rate of scattering is the T-matrix's, which holds to all orders for one defect in an endless crystal (after Mingo and others, 2010). It's averaged over the defect's orientations, multiplied by the concentration, and added to the phonon's other rates. A rate that is given for a frequency is a weighted mean over the phonons within about 12% of it, each scaled to it as the fourth power (or within about 20% and as the square, for the pure crystal's). So near a sharp resonance it can be far from the rate at that very frequency. Mass and bonds interfere, so their separate parts don't add up to the whole. A resonance here is a frequency at which one scattering channel's phase shift rises through an odd multiple of π/2, where that channel scatters as strongly as it can. It may be sharp or very broad, and is counted only if the shift goes on by at least 0.1π before it falls back. The shifts are found with the crystal's spectrum smoothed over about 0.2% of its highest frequency, so a resonance that needs a sharper feature of that spectrum, such as a flat band's edge, isn't counted. In 200 tests on coarser grids of frequencies and wavevectors, 96% gave the same result within 3%. In the others the lowest resonance moved by up to 60%, or was found on only one grid.", "The pure crystal was relaxed in each method, at 0 K and with no thermal expansion. HSE06's was relaxed in r²SCAN with the hybrid's change in the forces and stress added, as found in a supercell of 64 atoms.", "Its harmonic force constants come from moving each atom by ±0.02 Å, in r²SCAN in a supercell of 216 atoms. HSE06's and PBEsol's are those, plus the method's own difference from r²SCAN in 64 atoms. Each supercell has one k-point, away from Γ, and a cutoff of 420 eV. The dipoles' long-range part has VASP's Born charges in PBEsol, and the electronic permittivity in r²SCAN from our DFT code. It's multiplied by 1.00 in HSE06 and 0.90 in PBEsol, as fitted to their distant force constants.", "Its third- and fourth-order constants were fitted to the forces in small, randomly shaken supercells, in r²SCAN and in PBEsol. HSE06 has no fit of its own. It takes r²SCAN's, with the third order multiplied by 1.00, the ratio of the two methods' cubic forces in one shaken supercell.", "The conductivity is the lattice's alone, with three-phonon, four-phonon and natural isotope scattering, and is a mean over directions unless one is named. Relaxation times were summed over a mesh of 29,791 wavevectors, except in the three lowest branches, which our own script summed over 6,000 distinct ones that crowd towards Γ. There the three- and four-phonon rates are interpolated, with the three-phonon ones near Γ calculated on meshes two and four times as fine. For longer waves than were calculated, both are taken to fall as the square of the frequency. What the full solution of the Boltzmann equation adds to the relaxation times' result was taken from a mesh of 9,261 wavevectors, and the tunnelling between branches was added."], "known_error": "This method missed our pass mark against measurements at 300 K. For 11 impurities that give few free carriers, r²SCAN's added thermal resistivity is typically off by a factor of 1.6, either way, where the mark was 1.5. The worst three are off by 2.5 to 3, and the conductivity itself typically by 22%. Of 21 pairs of their samples that differ clearly, 15 are in the right order. A twelfth impurity gave no result. It's much worse for dopants that give free carriers. For five in Si, 3C-SiC and GaN, the measured added resistivity is typically four times r²SCAN's, and can be far more, probably because the carriers' own scattering is left out. So these values aren't those of a crystal with that many free carriers. The change in the force constants is cut off beyond the nearest atoms, in every method alike. Against r²SCAN's own forces for a frozen sound wave, on ten dopants, that put the bonds' part of the scattering off by about 10% in the middle of the acoustic band, and by a typical factor of 1.5 (2.7 at worst) at the lowest frequencies tested, either way. Against published calculations of 12 defects, r²SCAN's added resistivity is within 40% for nine. For three shallow dopants it's about two to four times smaller than theirs, which we haven't explained."}, "results": {"r²SCAN": {"mean_conductivity_at_300_K_without_free_carriers_W_per_m_K": {"pure": 107, "1e17 per cm³": 107, "1e18 per cm³": 105, "1e19 per cm³": 87.1, "1e20 per cm³": 42.3, "1e21 per cm³": 14.6}, "defects_per_cm3_that_lower_it_by": {"a tenth": 4.5e+18, "half": 5.6e+19}, "with_1e20_defects_per_cm3": {"fall_at_300_K_percent": 61, "added_thermal_resistivity_at_300_K_m_K_per_kW": 14, "conductivity_at_300_K_with_part_of_the_scattering_W_per_m_K": {"the change of mass alone": 82.5, "the change of the bonds alone": 40.7}, "other_conductivities_W_per_m_K": {"at 200 K": {"pure": 195, "with_defects": 58.4}, "at 400 K": {"pure": 73.8, "with_defects": 34.3}, "at 600 K": {"pure": 44.3, "with_defects": 25.3}, "with boundaries that limit free paths to 20 nm, at 300 K": {"pure": 14.5, "with_defects": 9.62}, "with boundaries that limit free paths to 100 nm, at 300 K": {"pure": 37.5, "with_defects": 17.2}, "with boundaries that limit free paths to 1000 nm, at 300 K": {"pure": 76.3, "with_defects": 27.2}}, "below_which_half_of_the_heat_is_carried_by_relaxation_times_at_300_K": {"frequency_THz": {"pure": 3.4}, "free_path_nm": {"pure": 190}}, "mean_scattering_rates_of_phonons_at_300_K_per_ns": {"1 THz": {"by_the_defects": 0.48, "by_their_mass_alone": 0.039, "by_their_bonds_alone": 0.47, "in_the_pure_crystal": 2.7}, "1.5 THz": {"by_the_defects": 2.7, "by_their_mass_alone": 0.2, "by_their_bonds_alone": 3.0, "in_the_pure_crystal": 5.5}, "2 THz": {"by_the_defects": 11, "by_their_mass_alone": 0.64, "by_their_bonds_alone": 14, "in_the_pure_crystal": 6.9}, "3 THz": {"by_the_defects": 95, "by_their_mass_alone": 3.6, "by_their_bonds_alone": 190, "in_the_pure_crystal": 25}, "4 THz": {"by_the_defects": 140, "by_their_mass_alone": 15, "by_their_bonds_alone": 140, "in_the_pure_crystal": 40}, "6 THz": {"by_the_defects": 110, "by_their_mass_alone": 56, "by_their_bonds_alone": 84, "in_the_pure_crystal": 56}}}, "lowest_resonance": {"frequency_THz": 6.8}, "the_guest's_neighbours": [{"to": "2 Al", "distance_Å": 1.92, "stretching_constant_eV_per_Å2": 0.2}, {"to": "2 Al", "distance_Å": 3.48, "stretching_constant_eV_per_Å2": -0.3}], "P's_neighbours_in_the_pure_crystal": [{"to": "4 Al", "distance_Å": 2.37, "stretching_constant_eV_per_Å2": 6.3}], "principal_stiffnesses_against_moving_that_atom_alone_eV_per_Å2": {"H": [1.8, 2.1, 2.6], "P in the pure crystal": [12.5, 12.5, 12.5]}}, "HSE06": {"mean_conductivity_at_300_K_without_free_carriers_W_per_m_K": {"pure": 107, "1e17 per cm³": 107, "1e18 per cm³": 104, "1e19 per cm³": 85.8, "1e20 per cm³": 41.3, "1e21 per cm³": 14.2}, "defects_per_cm3_that_lower_it_by": {"a tenth": 4.2e+18, "half": 5.3e+19}, "with_1e20_defects_per_cm3": {"fall_at_300_K_percent": 61, "added_thermal_resistivity_at_300_K_m_K_per_kW": 15, "conductivity_at_300_K_with_part_of_the_scattering_W_per_m_K": {"the change of mass alone": 82.7, "the change of the bonds alone": 40.0}, "other_conductivities_W_per_m_K": {"at 200 K": {"pure": 194, "with_defects": 56.9}, "at 400 K": {"pure": 73.2, "with_defects": 33.5}, "at 600 K": {"pure": 44.3, "with_defects": 24.8}, "with boundaries that limit free paths to 20 nm, at 300 K": {"pure": 14.3, "with_defects": 9.4}, "with boundaries that limit free paths to 100 nm, at 300 K": {"pure": 36.7, "with_defects": 16.6}, "with boundaries that limit free paths to 1000 nm, at 300 K": {"pure": 75.0, "with_defects": 26.2}}, "below_which_half_of_the_heat_is_carried_by_relaxation_times_at_300_K": {"frequency_THz": {"pure": 3.2}, "free_path_nm": {"pure": 220}}, "mean_scattering_rates_of_phonons_at_300_K_per_ns": {"1 THz": {"by_the_defects": 0.52, "by_their_mass_alone": 0.039, "by_their_bonds_alone": 0.51, "in_the_pure_crystal": 2.7}, "1.5 THz": {"by_the_defects": 3.0, "by_their_mass_alone": 0.2, "by_their_bonds_alone": 3.3, "in_the_pure_crystal": 5.5}, "2 THz": {"by_the_defects": 12, "by_their_mass_alone": 0.65, "by_their_bonds_alone": 16, "in_the_pure_crystal": 6.8}, "3 THz": {"by_the_defects": 120, "by_their_mass_alone": 3.7, "by_their_bonds_alone": 200, "in_the_pure_crystal": 24}, "4 THz": {"by_the_defects": 140, "by_their_mass_alone": 15, "by_their_bonds_alone": 130, "in_the_pure_crystal": 42}, "6 THz": {"by_the_defects": 110, "by_their_mass_alone": 59, "by_their_bonds_alone": 86, "in_the_pure_crystal": 55}}}, "lowest_resonance": {"frequency_THz": 6.8}, "the_guest's_neighbours": [{"to": "2 Al", "distance_Å": 1.93, "stretching_constant_eV_per_Å2": 0.1}, {"to": "2 Al", "distance_Å": 3.47, "stretching_constant_eV_per_Å2": -0.3}], "P's_neighbours_in_the_pure_crystal": [{"to": "4 Al", "distance_Å": 2.37, "stretching_constant_eV_per_Å2": 6.5}], "principal_stiffnesses_against_moving_that_atom_alone_eV_per_Å2": {"H": [1.8, 2.1, 2.6], "P in the pure crystal": [12.7, 12.7, 12.7]}}, "PBEsol": {"mean_conductivity_at_300_K_without_free_carriers_W_per_m_K": {"pure": 84.3, "1e17 per cm³": 84.0, "1e18 per cm³": 81.9, "1e19 per cm³": 67.6, "1e20 per cm³": 34.6, "1e21 per cm³": 12.3}, "defects_per_cm3_that_lower_it_by": {"a tenth": 4.1e+18, "half": 6e+19}, "with_1e20_defects_per_cm3": {"fall_at_300_K_percent": 59, "added_thermal_resistivity_at_300_K_m_K_per_kW": 17, "conductivity_at_300_K_with_part_of_the_scattering_W_per_m_K": {"the change of mass alone": 69.4, "the change of the bonds alone": 33.3}, "other_conductivities_W_per_m_K": {"at 200 K": {"pure": 153, "with_defects": 48.1}, "at 400 K": {"pure": 57.6, "with_defects": 27.7}, "at 600 K": {"pure": 34.6, "with_defects": 20.1}, "with boundaries that limit free paths to 20 nm, at 300 K": {"pure": 12.0, "with_defects": 8.13}, "with boundaries that limit free paths to 100 nm, at 300 K": {"pure": 28.6, "with_defects": 13.9}, "with boundaries that limit free paths to 1000 nm, at 300 K": {"pure": 57.2, "with_defects": 21.6}}, "below_which_half_of_the_heat_is_carried_by_relaxation_times_at_300_K": {"frequency_THz": {"pure": 2.6}, "free_path_nm": {"pure": 310}}, "mean_scattering_rates_of_phonons_at_300_K_per_ns": {"1 THz": {"by_the_defects": 0.76, "by_their_mass_alone": 0.048, "by_their_bonds_alone": 0.77, "in_the_pure_crystal": 3.0}, "1.5 THz": {"by_the_defects": 4.6, "by_their_mass_alone": 0.25, "by_their_bonds_alone": 5.5, "in_the_pure_crystal": 6.0}, "2 THz": {"by_the_defects": 20, "by_their_mass_alone": 0.83, "by_their_bonds_alone": 35, "in_the_pure_crystal": 7.8}, "3 THz": {"by_the_defects": 160, "by_their_mass_alone": 5.8, "by_their_bonds_alone": 160, "in_the_pure_crystal": 37}, "4 THz": {"by_the_defects": 120, "by_their_mass_alone": 23, "by_their_bonds_alone": 110, "in_the_pure_crystal": 71}, "6 THz": {"by_the_defects": 130, "by_their_mass_alone": 86, "by_their_bonds_alone": 87, "in_the_pure_crystal": 87}}}, "lowest_resonance": {"frequency_THz": 6.3}, "the_guest's_neighbours": [{"to": "2 Al", "distance_Å": 1.92, "stretching_constant_eV_per_Å2": 0.5}, {"to": "2 Al", "distance_Å": 3.44, "stretching_constant_eV_per_Å2": -0.3}], "P's_neighbours_in_the_pure_crystal": [{"to": "4 Al", "distance_Å": 2.37, "stretching_constant_eV_per_Å2": 6.3}], "principal_stiffnesses_against_moving_that_atom_alone_eV_per_Å2": {"H": [1.5, 1.9, 2.9], "P in the pure crystal": [11.8, 11.8, 11.8]}}}, "agreement": "At 300 K, 1e20 of these defects per cm³ lower the mean conductivity by 61% in r²SCAN, 61% in HSE06 and 59% in PBEsol. So the methods agree closely on the added resistivity, whose largest value is 1.19 times the smallest. Beside that of the P that it replaces, the guest's mean stiffness is 83% lower in r²SCAN, 83% lower in HSE06 and 82% lower in PBEsol. In every method the change of the bonds alone scatters more than that of mass. The lowest resonance is at 6.8 THz in r²SCAN, 6.8 THz in HSE06 and 6.3 THz in PBEsol.", "structure": {"host": {"cell_in_Å": {"r²SCAN": {"a": 5.473}, "HSE06": {"a": 5.47}, "PBEsol": {"a": 5.471}}, "sites_in_r²SCAN": [["Al", "4a", 0.0, 0.0, 0.0], ["P", "4c", 0.25, 0.25, 0.25]], "starting_structure": "a measured one from the Crystallography Open Database"}, "the_guest's_place_in_r²SCAN_as_fractions_of_the_cell": [0.25, 0.406, 0.25], "nearby_atoms_in_r²SCAN_in_Å_from_the_guest_with_x_along_a_and_y_in_the_plane_of_a_and_b": [["H", 0.0, 0.0, 0.0], ["Al", -1.28, 0.63, 1.28], ["Al", 1.29, 0.63, -1.29], ["P", 2.73, 1.9, 0.04], ["P", -0.04, 1.9, -2.73], ["P", -2.73, 1.9, -0.04], ["P", 0.04, 1.9, 2.73], ["Al", -1.68, -2.54, -1.69], ["Al", 1.69, -2.54, 1.69], ["P", -2.62, -0.84, 2.62], ["P", 2.63, -0.84, -2.63], ["Al", -1.39, 3.31, -1.39], ["Al", 1.39, 3.31, 1.39], ["P", -2.76, -0.82, -2.76], ["P", 2.76, -0.82, 2.76]]}, "notes": {"on all the methods": ["These values are for this defect alone, spread at random, with no clusters or precipitates. The higher concentrations may be far more than the crystal can dissolve.", "A charged defect comes with free carriers or with other defects that balance its charge, and their own scattering is left out, as is any heat that carriers conduct. For a shallow dopant, the free carriers can scatter more than the dopant does.", "The charge's pull on the ions is included only within the supercell. In 16 tests in r²SCAN, carrying it on to 11 Å by Coulomb's law typically raised the added resistivity by about 10% (from −4 to +21%), so it's probably a little low here, unless other charges screen that pull. The rates at the lowest frequencies typically rose by half, and at most nearly threefold, while some others fell. In 56 more tests it moved the lowest resonance by over 10% in about a tenth, and at most by a factor of two.", "In r²SCAN the guest has moved 0.8 Å off the site of the P that it replaces, so it isn't a plain substitution.", "Spin–orbit coupling is left out.", "In r²SCAN, the added resistivity at 1e20 per cm³ changes by 0.15% without the finest mesh of wavevectors, by relaxation times, and by 0.4% if the second neighbours' own force constants come from the strain alone.", "The pure crystal's own force constants and scattering rates were calculated once beforehand, in 86 core-hours, which the runs below leave out.", "VASP prints its BRMIX warning once in a charged cell's first, rough run, since that starts from neutral atoms' density. That one is harmless."]}, "run_times": ["r²SCAN relaxation in VASP, 2 runs (64 to 216 atoms): 585 to 1,026 s each on 32 vCPUs (AMD EPYC).", "r²SCAN relaxation in VASP (64 atoms): 60 s on 16 vCPUs (AMD EPYC).", "r²SCAN force constants in VASP (64 atoms): 1,083 s on 16 vCPUs (Intel Xeon).", "the change in the force constants, and the supercell's stability, 4 runs: 1 to 2 s each on 4 vCPUs (AMD EPYC, Intel Xeon).", "r²SCAN force constants in VASP, 5 runs (216 atoms): 930 to 2,067 s each on 32 vCPUs (AMD EPYC, Intel Xeon).", "the T-matrix, and the Boltzmann equation in phono3py, 3 runs: 281 to 368 s each on 16 vCPUs (AMD EPYC, Intel Xeon).", "the scattering's phase shifts, for any resonances, 3 runs: 81 to 83 s each on 16 vCPUs (AMD EPYC, Intel Xeon).", "HSE06 relaxation in VASP (64 atoms): 205 s on 16 vCPUs (AMD EPYC).", "HSE06 force constants in VASP, 2 runs (64 atoms): 565 to 1,703 s each on 16 vCPUs (AMD EPYC).", "PBEsol relaxation in VASP (64 atoms): 82 s on 16 vCPUs (AMD EPYC).", "PBEsol force constants in VASP (64 atoms): 381 s on 16 vCPUs (AMD EPYC)."]}